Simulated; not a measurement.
{"material": "amorphous GeO₂", "defect": "Ta in place of Ge", "method": "These results are calculated by density functional theory, in the hybrid HSE06 unless a key names another functional. The film is modelled by 6 periodic cells, with no surface, which were chosen from 11 for a low energy and a wide gap. First the learned potential PET-MAD-S 1.6 quenched them from the melt at about 60 K/ps, with springs to keep hot anions from pairing. r²SCAN then aged each by keeping whichever of over 100 local disturbances lowered it, and r²SCAN+rVV10 relaxed it to zero stress. Plain r²SCAN then relaxed its atoms once more. Each site is a random Ge atom of a cell. The film only relaxes about the defect, and isn't melted or annealed with it, so an impurity that was there during growth may be bonded otherwise. Our plane-wave PAW DFT code relaxed each charge at fixed volume and spin, first in r²SCAN (500 eV) from distorted starts and from the neighbouring charges' structures, and then in HSE06 (450 eV) from the best of those, at the k-point (¼, ¼, ¼), with Γ too for the band edges. Spin–orbit coupling and zero-point motion are left out. Charged cells have Kumagai and Oba's correction, and vertical levels that of Gake et al., both in our own code, with the film's dielectric constants from perturbation theory in r²SCAN, at Γ in one to three of its cells.", "known_error": "In our tests, mostly on vacancies, H and main-group guests in oxides and nitrides, a site's thermodynamic level in HSE06 moved by 0.05 eV in VASP at the same structures (root mean square), by 0.2 in a cell four times as large, and by 0.2 with 60% more starts, which moved a mean of six sites by 0.1. Most hardly moved, and a few by 1 eV or more. Those starts moved HSE06's vertical levels by 0.4 eV, and formation energies in both HSE06 and r²SCAN by 0.2, apart from two sites in Si₃N₄. Where we compared them, HSE06's gaps of such cells lay from about 1.5 eV under measured ones (SiO₂ and AlN) to about 1 over (Nb₂O₅), so whether a level near an edge is in a real film's gap isn't settled.", "check_against_measurements": "In HSE06, eleven vertical levels in amorphous oxides were 0.9 eV from measured absorption, photoemission and detrapping energies (root mean square), which misses our bar of 0.6, though an absorption also has the attraction that these leave out. The error in a change was 1.2 eV, against 2.1 for predicting none. HSE06's thermodynamic levels in two silicate glasses failed against redox potentials in melts: under 80% of pairs were in order, and changes were worse than predicting none. A melt compensates each charge and these cells don't, and the errors follow the defect's charge, by about 1 eV for each unit.", "definitions": "A level is the Fermi level at which two relaxed charges are equal in energy, whatever barrier lies between them. A vertical level keeps the atoms of its first charge, and has no attraction between electron and hole. Each method's edges are its own highest filled and lowest empty levels of the same cell with nothing added. They can be tail states, and they and the film's own traps can lie on the miscoordinated atoms that a fast quench leaves. U is the level at which a charge gains an electron less that at which it loses one. It is given only at sites where every carrier is on or beside the defect, and the spin on the Ta changes in both steps with no bond between anions made or broken, so its mean needn't be the difference of the mean levels. A carrier counts as spread if under about half of it lies in a sphere of 15 atoms' volume. So small a cell can't hold a shallow, hydrogen-like state. A state with no unpaired electron is spin-restricted. Each method has its own state of each charge, which is the lowest that it found, except that one with a spread carrier has to be 0.7 eV lower to count, and one with a carrier trapped elsewhere 0.5 eV. Charges that weren't tried can be lower, as the film itself can trap further carriers. A bond is any contact within 0.45 Å of the covalent radii's sum that no third atom bridges at over 80°. Formation energies have the Fermi level at the method's own valence edge, and exchange atoms with bcc Ta and Ge. They leave out what the glass itself gained, where undoing the defect shows a gain. If the Ta held all the change, its formal valence would be the charge plus 4. An atom's spin or share is that in its Voronoi cell.", "charges_tried": ["+1", "0", "−1"], "site": "3 of 6", "place_angstrom": [1.53, 6.76, 9.7], "bonds_of_the_Ge_that_was_there_in_r2scan": "O at 1.74, O at 1.75, O at 1.76, O at 1.76 Å", "the_host_cells_atoms_by_number_of_bonds_in_r2scan": {"Ge": {"4": 36}, "O": {"2": 72}}, "structure_before_relaxing_made_from_the_r2scan_host": {"lattice_angstrom": [[11.871, 0.337, -0.143], [0.337, 11.503, -0.163], [-0.143, -0.163, 11.832]], "positions_angstrom": {"Ge1": [6.49, 5.72, 2.57], "Ge2": [10.63, 5.95, 10.09], "Ge3": [8.64, 4.11, 6.23], "Ge4": [8.66, 0.97, 2.35], "Ge5": [4.38, 7.47, 6.93], "Ge6": [0.75, 2.35, 8.6], "Ge7": [7.07, 1.89, 9.2], "Ge8": [2.0, 2.02, 1.75], "Ge9": [11.28, 3.76, 1.53], "Ge10": [10.43, 9.79, 6.23], "Ge11": [10.94, 9.11, 3.03], "Ge12": [4.74, 0.14, 9.96], "Ge13": [5.95, 2.52, 6.36], "Ge14": [2.96, 2.74, 10.77], "Ge15": [10.2, 1.43, 7.1], "Ge16": [7.87, 9.61, 2.32], "Ge17": [10.35, 2.69, 4.35], "Ge18": [2.46, -0.08, 8.07], "Ge19": [8.98, 5.79, 0.71], "Ge20": [9.36, 3.16, 10.89], "Ge21": [9.09, 7.11, 7.65], "Ge22": [11.99, 11.28, 1.02], "Ge23": [6.32, 7.17, 9.45], "Ge24": [1.17, 9.81, 10.39], "Ge25": [5.7, 9.36, 11.66], "Ge26": [5.48, 4.32, 10.56], "Ge27": [6.53, 2.87, 1.51], "Ge28": [1.08, 4.96, 7.02], "Ge29": [4.41, 2.28, 3.77], "Ge30": [5.75, 7.99, 4.33], "Ge31": [1.73, 9.08, 6.42], "Ge32": [0.99, 6.77, 4.46], "Ge33": [3.48, 6.62, 2.73], "Ge34": [3.84, 4.47, 5.81], "Ge35": [3.2, 8.12, 0.17], "O36": [11.49, 7.48, 3.33], "O37": [11.06, 1.67, 5.58], "O38": [2.1, 1.61, 7.77], "O39": [6.76, 9.13, 3.55], "O40": [5.52, 8.43, 6.01], "O41": [2.46, 7.19, 1.43], "O42": [9.08, 2.77, 7.31], "O43": [4.82, 8.44, 0.72], "O44": [2.28, 10.72, 6.39], "O45": [10.09, 0.27, 1.73], "O46": [4.38, 3.99, 4.21], "O47": [9.88, 4.24, 5.01], "O48": [7.93, 7.46, 8.9], "O49": [0.08, 3.75, 7.76], "O50": [7.67, 6.58, 1.54], "O51": [3.05, 7.05, 10.5], "O52": [8.33, 4.36, -0.11], "O53": [6.54, 6.42, 4.16], "O54": [0.44, 5.8, 10.69], "O55": [4.79, 3.66, 7.03], "O56": [0.74, 8.33, 9.57], "O57": [7.11, 3.57, 5.57], "O58": [8.68, 1.9, 9.9], "O59": [10.59, 2.71, 0.29], "O60": [4.82, 10.84, 11.33], "O61": [4.43, 10.92, 8.32], "O62": [7.86, 1.84, 1.06], "O63": [2.23, 5.81, 3.68], "O64": [4.19, 7.98, 3.56], "O65": [1.06, 0.57, 1.58], "O66": [0.29, 6.03, 5.89], "O67": [5.19, 6.67, 8.23], "O68": [9.32, 8.48, 6.59], "O69": [6.66, 1.46, 7.54], "O70": [6.44, 0.49, 10.02], "O71": [2.78, 1.84, 3.31], "O72": [0.3, 9.51, 2.17], "O73": [10.33, 5.21, 1.71], "O74": [7.35, 9.62, 0.65], "O75": [1.84, 11.0, 9.33], "O76": [2.95, 8.32, 7.47], "O77": [11.46, 2.91, 3.05], "O78": [10.56, 6.72, 8.52], "O79": [6.13, 5.95, 10.69], "O80": [3.72, 4.3, 10.41], "O81": [9.85, 11.31, 6.92], "O82": [3.98, 1.7, 9.82], "O83": [1.92, 5.91, 8.23], "O84": [11.67, 10.81, 11.13], "O85": [1.7, 8.34, 4.85], "O86": [10.59, 10.02, 4.5], "O87": [3.21, 2.17, 0.51], "O88": [3.9, 6.21, 5.83], "O89": [6.46, 3.53, 9.34], "O90": [1.13, 3.53, 1.41], "O91": [9.57, 6.65, 11.31], "O92": [7.99, 11.25, 2.85], "O93": [11.98, 9.39, 6.93], "O94": [5.69, 3.48, 0.15], "O95": [11.3, 1.53, 8.46], "O96": [8.88, 1.99, 3.73], "O97": [5.07, 1.51, 5.2], "O98": [4.82, 5.72, 2.0], "O99": [5.89, 8.75, 10.04], "O100": [9.41, 8.8, 2.23], "O101": [2.19, 4.01, 6.08], "O102": [1.3, 2.78, 10.2], "O103": [5.44, 1.89, 2.43], "O104": [2.25, 9.48, 11.74], "O105": [10.28, 4.25, 9.87], "O106": [7.13, 4.12, 2.59], "O107": [8.41, 5.7, 6.88], "Ta108": [1.53, 6.76, 9.7]}}, "gap_in_hse06_ev": 5.15, "gap_in_r2scan_ev": 3.84, "levels": [{"charges": "+1/0", "above_valence_edge_in_hse06_ev": 4.5, "below_conduction_edge_in_hse06_ev": 0.65, "above_valence_edge_in_r2scan_ev": 3.46, "notes_on_hse06": ["Here a carrier lies mainly on the film's atoms beyond the defect's first neighbours at charge 0, in a trap that the film has anyway or that the defect made."]}, {"charges": "0/−1", "above_valence_edge_in_hse06_ev": 4.16, "below_conduction_edge_in_hse06_ev": 0.99, "above_valence_edge_in_r2scan_ev": 3.24, "notes_on_hse06": ["Here a carrier lies mainly on the film's atoms beyond the defect's first neighbours at charge 0 and −1, in a trap that the film has anyway or that the defect made."]}, {"charges": "+1/−1", "above_valence_edge_in_hse06_ev": 4.33, "below_conduction_edge_in_hse06_ev": 0.82, "above_valence_edge_in_r2scan_ev": 3.35, "notes_on_hse06": ["Here a carrier lies mainly on the film's atoms beyond the defect's first neighbours at charge −1, in a trap that the film has anyway or that the defect made."]}], "states_in_hse06": [{"charge": "+1", "unpaired_electrons": 0, "lowest_of_the_charges_tried_at_fermi_levels": "below 4.33 eV", "formation_energy_in_r2scan_ev": -6.14, "correction_included_in_hse06_ev": 0.4, "bonds_of_the_added_Ta": "O at 1.84, O at 1.86, O at 1.86, O at 1.87, O at 2.51 Å", "unpaired_electrons_tried_in_either_method": [0], "starts": {"HSE06": 1, "r²SCAN": 7}, "largest_force_ev_per_angstrom": 0.049, "relaxed_positions_of_atoms_that_moved_over_0.15_angstrom": {"Ge24": [1.16, 9.99, 10.45], "Ge28": [1.05, 4.72, 6.77], "O40": [5.34, 8.41, 6.0], "O44": [2.36, 10.55, 6.49], "O49": [0.05, 3.57, 7.58], "O54": [0.46, 5.94, 10.59], "O56": [0.82, 8.52, 9.55], "O66": [0.28, 5.9, 5.77], "O76": [2.78, 8.05, 7.58], "O83": [1.84, 5.61, 8.07], "O101": [2.19, 3.84, 5.83], "Ta108": [1.63, 6.85, 9.46]}}, {"charge": "0", "unpaired_electrons": 1, "carriers": "some trapped elsewhere in the film", "formation_energy_in_r2scan_ev": -2.68, "bonds_of_the_added_Ta": "O at 1.85, O at 1.91, O at 1.91, O at 1.92, O at 1.99 Å", "atoms_with_most_spin": [{"atom": "Ge5", "spin": 0.52, "from_the_added_atom_angstrom": 3.9, "bonds": "O at 1.76, O at 1.78, O at 1.80 Å"}, {"atom": "O40", "spin": 0.14, "from_the_added_atom_angstrom": 5.6, "bonds": "Ge at 1.73, Ge at 1.80 Å"}, {"atom": "O76", "spin": 0.1, "from_the_added_atom_angstrom": 2.0, "bonds": "Ge at 1.75, Ta at 1.99 Å"}], "other_minima": [{"uncorrected_energy_over_this_in_hse06_ev": 0.53, "unpaired_electrons": 1, "carriers": "on or beside the defect"}], "unpaired_electrons_tried_in_either_method": [1], "starts": {"HSE06": 2, "r²SCAN": 8}, "largest_force_ev_per_angstrom": 0.007, "relaxed_positions_of_atoms_that_moved_over_0.15_angstrom": {"Ge6": [0.72, 2.17, 8.52], "Ge10": [10.21, 9.83, 6.24], "Ge18": [2.48, -0.22, 8.16], "Ge22": [12.01, 11.35, 1.19], "Ge24": [1.08, 9.92, 10.55], "Ge28": [1.13, 4.68, 6.87], "Ge30": [5.9, 7.92, 4.35], "Ge31": [1.47, 8.91, 6.66], "Ge35": [3.21, 8.27, 0.29], "O37": [10.92, 1.62, 5.53], "O38": [2.08, 1.41, 7.71], "O40": [5.9, 8.24, 6.04], "O41": [2.5, 7.31, 1.53], "O43": [4.83, 8.57, 0.83], "O44": [2.39, 10.37, 6.59], "O45": [10.2, 0.44, 2.0], "O49": [0.08, 3.46, 7.52], "O51": [3.07, 7.17, 10.62], "O54": [0.42, 5.86, 10.53], "O56": [0.6, 8.41, 9.86], "O61": [4.43, 10.81, 8.46], "O64": [4.28, 7.95, 3.7], "O65": [1.12, 0.59, 1.72], "O66": [0.32, 5.87, 5.89], "O68": [9.14, 8.48, 6.58], "O76": [2.22, 7.91, 7.88], "O81": [9.62, 11.36, 6.85], "O83": [1.88, 5.39, 8.27], "O84": [11.63, 10.95, 11.3], "O85": [1.59, 8.26, 5.07], "O93": [11.72, 9.53, 7.06], "O95": [11.24, 1.4, 8.39], "O101": [2.29, 3.89, 5.87], "Ta108": [1.65, 6.86, 9.47]}}, {"charge": "−1", "unpaired_electrons": 0, "carriers": "some trapped elsewhere in the film", "lowest_of_the_charges_tried_at_fermi_levels": "above 4.33 eV", "formation_energy_in_r2scan_ev": 0.55, "correction_included_in_hse06_ev": 0.31, "bonds_of_the_added_Ta": "O at 1.86, O at 1.91, O at 1.92, O at 1.93, O at 1.95, O at 2.76 Å", "trapped_pairs": [{"what": "a pair of electrons", "mainly_on": [{"atom": "Ge5", "share": 0.48, "from_the_added_atom_angstrom": 4.0, "bonds": "O at 1.87, O at 1.89, O at 1.92 Å"}, {"atom": "O67", "share": 0.13, "from_the_added_atom_angstrom": 4.5, "bonds": "Ge at 1.70, Ge at 1.87 Å"}, {"atom": "O40", "share": 0.12, "from_the_added_atom_angstrom": 5.8, "bonds": "Ge at 1.69, Ge at 1.89 Å"}]}], "unpaired_electrons_tried_in_either_method": [0, 2], "starts": {"HSE06": 2, "r²SCAN": 12}, "largest_force_ev_per_angstrom": 0.051, "relaxed_positions_of_atoms_that_moved_over_0.15_angstrom": {"Ge5": [4.56, 7.78, 7.08], "Ge6": [0.75, 2.14, 8.48], "Ge10": [10.14, 9.95, 6.23], "Ge16": [7.88, 9.52, 2.15], "Ge18": [2.52, -0.27, 8.12], "Ge22": [11.99, 11.35, 1.23], "Ge23": [6.44, 7.02, 9.38], "Ge24": [1.09, 9.92, 10.57], "Ge25": [5.81, 9.27, 11.51], "Ge28": [1.17, 4.67, 6.85], "Ge31": [1.38, 8.98, 6.57], "Ge34": [4.0, 4.69, 5.81], "O37": [10.91, 1.57, 5.54], "O38": [2.1, 1.36, 7.69], "O39": [6.61, 8.92, 3.09], "O40": [5.82, 8.53, 5.9], "O44": [2.5, 10.3, 6.55], "O45": [10.12, 0.41, 1.91], "O46": [4.57, 4.11, 4.22], "O48": [8.18, 7.13, 9.17], "O49": [0.14, 3.4, 7.43], "O51": [3.01, 7.24, 10.39], "O56": [0.47, 8.43, 9.98], "O65": [1.12, 0.55, 1.88], "O66": [0.32, 5.83, 5.85], "O67": [5.71, 6.57, 7.92], "O68": [9.2, 8.59, 6.79], "O71": [2.82, 2.02, 3.36], "O72": [0.25, 9.54, 2.32], "O74": [7.48, 9.61, 0.46], "O76": [1.7, 7.79, 7.76], "O77": [11.34, 2.81, 3.03], "O78": [10.71, 6.79, 8.56], "O81": [9.47, 11.47, 6.83], "O83": [1.82, 5.32, 8.33], "O84": [11.72, 11.05, 11.33], "O85": [1.4, 8.33, 4.97], "O86": [10.28, 9.91, 4.49], "O88": [3.98, 6.39, 5.89], "O91": [9.67, 6.64, 11.44], "O93": [11.72, 9.98, 6.92], "O95": [11.24, 1.4, 8.4], "O96": [8.72, 1.95, 3.78], "O99": [6.03, 8.64, 9.92], "O101": [2.4, 3.98, 5.86], "O102": [1.26, 2.67, 10.06], "O107": [8.64, 5.81, 6.77], "Ta108": [1.47, 6.86, 9.41]}}]}